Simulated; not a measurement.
{"material": "amorphous Zr₁O₁.₇₁N₀.₁₉ on 4H-SiC", "family": "amorphous insulators on GaN and silicon carbide", "design": {"channel": "4H-SiC", "host": "Zr", "guest": null, "share": 0.4, "nitrogen": 0.1}, "what": "one cell of amorphous Zr₁O₁.₇₁N₀.₁₉", "formula": "Zr34N6O59", "method": "Quenched from the melt with the learned potential PET-MAD, which also gave the vibrations, and relaxed with its cell in r²SCAN (our DFT code). The gap with vibrations is from one snapshot, so its difference from the gap at rest is noisy. A gap is at Γ. It passes over one filled level for every 20 anions, and up to as many empty ones that are spread over fewer than ten atoms. The optical permittivity is from r²SCAN in VASP.", "check_against_measurements": {"summary": "Barriers for holes were compared with 18 photoemission values from three groups, mostly of simple oxides on GaN. A change of insulator within one group's values was 0.63 eV off, against 1.03 eV for predicting no change, but among the metal oxides alone it was hardly better than predicting no change. Barriers for electrons failed the same check (1.6 eV off, no better than no change), and oxynitrides, the interface's own dipole and the other properties are unchecked.", "properties": {"barrier for holes": {"bar": "missed, with an error in a change of 0.63 eV, where 0.5 was allowed and predicting no change gives 1.03", "least_change_taken_as_resolved": "0.65 eV"}}, "failed": {"barrier for electrons": "an error in a change of 1.63 eV, against a bar of 0.50 and 1.60 for predicting no change"}}, "caveats": ["The hybrid's gaps of these glasses can miss those of real films by about 2 eV either way. Silica's is 9.9 eV against a measured 8.9 (Afanas'ev and Stesmans, 2000), and MgO's barriers on GaN are 2.3 eV for holes and 0.1 for electrons, against a measured 1.2 and 2.8 (Supardan and colleagues, 2019)."], "caution": "Some of these results are doubtful; see the notes after them.", "quench_ps": 14.4, "partly_crystallised": false, "density_g_cm3": 5.335, "optical_permittivity_zz": 4.921, "gap_ev": {"r2scan": 3.792, "hse06": 4.722, "dielectric_dependent_pbe0": 5.079, "dielectric_dependent_pbe0_with_vibrations": 4.933}, "cations": {"Zr": {"anions_around": 6.441, "median_bond_angstrom": 2.134}}, "largest_force_left_ev_angstrom": 0.068, "structure_from_learned_potential": {"lattice_angstrom": [[10.889, 0.0, 0.0], [0.0, 10.889, 0.0], [0.0, 0.0, 10.889]], "sites_fractional": [["O", 0.7977, 0.6217, 0.9703], ["O", 0.443, 0.9722, 0.3226], ["O", 0.6781, 0.6375, 0.547], ["Zr", 0.5071, 0.8116, 0.3627], ["Zr", 0.5009, 0.7884, 0.9174], ["O", 0.0924, 0.7129, 0.118], ["Zr", 0.9451, 0.1992, 0.383], ["Zr", 0.1064, 0.9204, 0.4824], ["O", 0.6548, 0.701, 0.7934], ["O", 0.3444, 0.7422, 0.0283], ["Zr", 0.1822, 0.3775, 0.1821], ["N", 0.2048, 0.7771, 0.5662], ["O", 0.7314, 0.374, 0.9223], ["Zr", 0.0703, 0.8894, 0.19], ["O", 0.0847, 0.569, 0.5684], ["O", 0.4565, 0.776, 0.5419], ["O", 0.8759, 0.2333, 0.2112], ["Zr", 0.9808, 0.6088, 0.2507], ["O", 0.4353, 0.9652, 0.9796], ["O", 0.1934, 0.2746, 0.0126], ["Zr", 0.8678, 0.2871, 0.8057], ["Zr", 0.296, 0.1102, 0.9922], ["O", 0.6595, 0.3173, 0.1512], ["O", 0.3123, 0.5086, 0.5336], ["O", 0.155, 0.974, 0.0356], ["O", 0.647, 0.082, 0.0042], ["N", 0.7668, 0.3909, 0.6696], ["O", 0.898, 0.654, 0.7105], ["Zr", 0.184, 0.7005, 0.9594], ["O", 0.5258, 0.806, 0.1617], ["Zr", 0.5737, 0.085, 0.8278], ["O", 0.6817, 0.8301, 0.9916], ["Zr", 0.7039, 0.5621, 0.386], ["O", 0.3822, 0.128, 0.1568], ["Zr", 0.6668, 0.2599, 0.5741], ["Zr", 0.2281, 0.647, 0.4289], ["Zr", 0.3438, 0.8655, 0.6705], ["Zr", 0.5255, 0.9994, 0.1417], ["O", 0.8875, 0.575, 0.418], ["Zr", 0.8381, 0.3717, 0.0869], ["O", 0.9652, 0.4069, 0.9269], ["O", 0.2166, 0.0836, 0.8132], ["Zr", 0.3607, 0.5268, 0.7108], ["Zr", 0.3273, 0.1819, 0.6878], ["Zr", 0.7993, 0.8945, 0.3406], ["Zr", 0.076, 0.7183, 0.6981], ["O", 0.1845, 0.9759, 0.3172], ["O", 0.8735, 0.2066, 0.9826], ["O", 0.6958, 0.0038, 0.226], ["O", 0.6845, 0.7401, 0.3111], ["O", 0.1493, 0.5208, 0.3162], ["O", 0.2624, 0.2415, 0.5166], ["N", 0.2577, 0.358, 0.7344], ["O", 0.799, 0.5409, 0.2015], ["O", 0.037, 0.0936, 0.5085], ["O", 0.5098, 0.1806, 0.6518], ["Zr", 0.6877, 0.6814, 0.118], ["Zr", 0.6487, 0.5207, 0.8583], ["O", 0.2938, 0.0152, 0.5619], ["O", 0.4216, 0.1833, 0.8703], ["Zr", 0.8976, 0.5058, 0.5985], ["O", 0.5594, 0.5524, 0.2525], ["N", 0.5163, 0.918, 0.7539], ["O", 0.3683, 0.4192, 0.198], ["O", 0.516, 0.4544, 0.75], ["O", 0.2153, 0.8368, 0.8128], ["O", 0.9669, 0.121, 0.7666], ["O", 0.9052, 0.9518, 0.9743], ["O", 0.0079, 0.445, 0.1554], ["O", 0.2326, 0.5211, 0.0249], ["O", 0.4021, 0.6953, 0.7798], ["O", 0.3605, 0.6923, 0.3071], ["O", 0.7314, 0.149, 0.7361], ["O", 0.7803, 0.895, 0.7193], ["O", 0.1718, 0.2326, 0.2895], ["O", 0.1744, 0.5855, 0.8041], ["O", 0.9881, 0.355, 0.4703], ["Zr", 0.4056, 0.5981, 0.1388], ["Zr", 0.8199, 0.0746, 0.0903], ["O", 0.0153, 0.7733, 0.8815], ["O", 0.6557, 0.898, 0.4716], ["O", 0.018, 0.3815, 0.707], ["N", 0.5473, 0.6003, 0.0052], ["Zr", 0.6341, 0.8031, 0.6317], ["O", 0.0869, 0.7633, 0.3499], ["Zr", 0.823, 0.7806, 0.873], ["Zr", 0.3145, 0.1231, 0.3662], ["Zr", 0.1525, 0.3834, 0.5631], ["Zr", 0.0636, 0.9757, 0.8549], ["N", 0.7958, 0.1507, 0.488], ["O", 0.8877, 0.7803, 0.2098], ["O", 0.4698, 0.217, 0.3729], ["O", 0.9134, 0.892, 0.484], ["Zr", 0.1401, 0.4075, 0.8821], ["O", 0.0303, 0.9096, 0.6789], ["O", 0.9389, 0.0098, 0.2494], ["Zr", 0.8747, 0.0346, 0.625], ["Zr", 0.5358, 0.3516, 0.2686], ["O", 0.6457, 0.3878, 0.424]]}, "structure_after_r2scan": {"lattice_angstrom": [[10.962, 0.218, 0.388], [0.218, 10.849, -0.171], [0.388, -0.171, 10.829]], "sites_fractional": [["O", 0.7958, 0.6362, 0.9548], ["O", 0.4359, 0.9705, 0.3218], ["O", 0.7135, 0.635, 0.5412], ["Zr", 0.5, 0.8096, 0.3641], ["Zr", 0.4947, 0.7793, 0.9109], ["O", 0.0989, 0.718, 0.1133], ["Zr", 0.9541, 0.2076, 0.3888], ["Zr", 0.0878, 0.9072, 0.4831], ["O", 0.6504, 0.7037, 0.7864], ["O", 0.3411, 0.7426, 0.0359], ["Zr", 0.1968, 0.3692, 0.1854], ["N", 0.2017, 0.7769, 0.564], ["O", 0.741, 0.3909, 0.9391], ["Zr", 0.0634, 0.8959, 0.1913], ["O", 0.074, 0.5684, 0.5704], ["O", 0.468, 0.7506, 0.5468], ["O", 0.8917, 0.251, 0.2223], ["Zr", 0.9932, 0.6136, 0.2405], ["O", 0.4291, 0.9536, 0.9813], ["O", 0.1988, 0.271, 0.0157], ["Zr", 0.8821, 0.2961, 0.8128], ["Zr", 0.2914, 0.0966, 0.9901], ["O", 0.6779, 0.2769, 0.1608], ["O", 0.3077, 0.5013, 0.5325], ["O", 0.1401, 0.9771, 0.0349], ["O", 0.6363, 0.0836, 0.002], ["N", 0.7871, 0.4143, 0.6869], ["O", 0.8916, 0.682, 0.7064], ["Zr", 0.1953, 0.7004, 0.9503], ["O", 0.5183, 0.7962, 0.1679], ["Zr", 0.5857, 0.0737, 0.8219], ["O", 0.6618, 0.8354, 0.9916], ["Zr", 0.7074, 0.5593, 0.3684], ["O", 0.3653, 0.1157, 0.1572], ["Zr", 0.668, 0.2864, 0.5956], ["Zr", 0.2249, 0.6374, 0.4306], ["Zr", 0.3421, 0.8578, 0.6654], ["Zr", 0.5199, 0.9893, 0.1354], ["O", 0.891, 0.5559, 0.3937], ["Zr", 0.8608, 0.379, 0.0901], ["O", 0.9711, 0.417, 0.9311], ["O", 0.2122, 0.0834, 0.8147], ["Zr", 0.3763, 0.5143, 0.7016], ["Zr", 0.3396, 0.17, 0.6893], ["Zr", 0.7879, 0.9014, 0.3391], ["Zr", 0.0746, 0.7163, 0.705], ["O", 0.1716, 0.9724, 0.3188], ["O", 0.8829, 0.2109, 0.9859], ["O", 0.6825, 0.9987, 0.2231], ["O", 0.6799, 0.7384, 0.3086], ["O", 0.1567, 0.5234, 0.3043], ["O", 0.2565, 0.2282, 0.527], ["N", 0.2852, 0.3564, 0.7402], ["O", 0.8052, 0.548, 0.1859], ["O", 0.0299, 0.0882, 0.5101], ["O", 0.5233, 0.1761, 0.6484], ["Zr", 0.6775, 0.6774, 0.1072], ["Zr", 0.6681, 0.5188, 0.8404], ["O", 0.3147, 0.0083, 0.5635], ["O", 0.4226, 0.1647, 0.8679], ["Zr", 0.8846, 0.5366, 0.5818], ["O", 0.5672, 0.5438, 0.2418], ["N", 0.5029, 0.9103, 0.7488], ["O", 0.38, 0.4114, 0.1885], ["O", 0.5425, 0.4475, 0.7214], ["O", 0.2068, 0.8379, 0.8089], ["O", 0.9613, 0.1199, 0.7674], ["O", 0.8838, 0.9629, 0.9717], ["O", 0.0269, 0.4459, 0.1481], ["O", 0.2484, 0.5205, 0.0162], ["O", 0.3881, 0.6821, 0.7906], ["O", 0.363, 0.6852, 0.3146], ["O", 0.7314, 0.1763, 0.7468], ["O", 0.7489, 0.9253, 0.7297], ["O", 0.1636, 0.2359, 0.302], ["O", 0.1708, 0.5796, 0.7994], ["O", 0.9926, 0.358, 0.4895], ["Zr", 0.4044, 0.5938, 0.1335], ["Zr", 0.7997, 0.1023, 0.1045], ["O", 0.0107, 0.7763, 0.8884], ["O", 0.6385, 0.9023, 0.4701], ["O", 0.0507, 0.3473, 0.729], ["N", 0.5477, 0.5973, 0.9975], ["Zr", 0.6365, 0.806, 0.6286], ["O", 0.0815, 0.7566, 0.3549], ["Zr", 0.8183, 0.7988, 0.8715], ["Zr", 0.3072, 0.117, 0.3667], ["Zr", 0.1531, 0.3783, 0.5762], ["Zr", 0.053, 0.9799, 0.8573], ["N", 0.7963, 0.1708, 0.4986], ["O", 0.8959, 0.7864, 0.2195], ["O", 0.4529, 0.221, 0.3595], ["O", 0.894, 0.8983, 0.4856], ["Zr", 0.1539, 0.4036, 0.8877], ["O", 0.0129, 0.9057, 0.6823], ["O", 0.9224, 0.0203, 0.2492], ["Zr", 0.8658, 0.0481, 0.6286], ["Zr", 0.5422, 0.3449, 0.2687], ["O", 0.6386, 0.3953, 0.4286]]}, "notes_on_the_results": {"known_limit": "Against 12 measured cases on GaN and SiC, ten of this method's conduction edges were within about 0.8 eV, as often high as low. MgO's was about 3 eV too low, and that of an oxide of Al and Ti 1.5 eV too high. So a change in the barrier for electrons between insulators was no better than predicting none. "}, "run_times": ["r²SCAN and HSE06 on the channel's crystal in our DFT code (8 atoms): 8 s on 16 vCPUs (Intel Xeon).", "melt, quench and vibrations of the glass with PET-MAD, 6 runs (99 atoms): 1,173 to 2,043 s each on 4 vCPUs (AMD EPYC, Intel Xeon).", "r²SCAN relaxation of the glass in our DFT code, 6 runs (99 atoms): 108 to 392 s each on 16 vCPUs (AMD EPYC).", "levels of the glass in our DFT code, once with HSE06 and twice with dielectric-dependent PBE0, 6 runs (99 atoms): 217 to 528 s each on 16 vCPUs (AMD EPYC, Intel Xeon).", "melt and quench of the insulator on the channel with PET-MAD, 10 runs (275 atoms): 702 to 2,005 s each on 16 vCPUs (AMD EPYC, Intel Xeon).", "r²SCAN relaxation of the stack in our DFT code, 10 runs (371 atoms): 228 to 626 s each on 16 vCPUs (AMD EPYC, Intel Xeon)."]}